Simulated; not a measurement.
{"formula": "GdCuSi", "space_group": "P6_3/mmc", "property": "electric field gradients and quadrupole couplings", "method": {"name": "r²SCAN", "program": "dft", "known_error": "In our tests on 74 crystals, none a known magnet or with a U, 83 quadrupole couplings lay typically 10% from the measured ones, but small ones can be far off, and in four salts with nearly degenerate d orbitals Fe's Mössbauer splittings were mostly 1.6 to 3 times too large."}, "notes": ["The gradients are for atoms at rest. Vzz is the tensor's principal value of largest size. A coupling is the size of eQVzz/h, for the isotope's tabulated quadrupole moment Q (Stone, IAEA, INDC(NDS)-0833, 2021).", "Spin–orbit coupling is left out, which can move the gradients at and beside Gd. In our tests it moved some heavy elements' by next to nothing, and Bi's in Bi₂Se₃ by over half.", "The gradient at Gd is less sure than the known error says: in our tests on three metals, Gd's was 0.4 to 1.6 times the measured one.", "The gradients are those of the magnetic state, whose order, uneven filling of the orbitals or slight distortion can give a site a gradient or an asymmetry that the structure's symmetry forbids. Where it makes a site's atoms differ, the largest is given. An NQR line leaves out the hyperfine field of that order, which would split it.", "The remaining notes are on the crystal's structure and ground state.", "r²SCAN can choose the wrong magnetic order in a metal."], "caution": "Some of these results are doubtful; see the notes after them.", "values": {"sites": {"Gd": {"Vzz_1e21_V_per_m2": -3.12, "asymmetry": 0.0, "isotope": "155Gd", "quadrupole_coupling_size_MHz": 95.7, "highest_NQR_line_MHz": 47.8}, "Cu": {"Vzz_1e21_V_per_m2": 6.73, "asymmetry": 0.0, "Vzz_axis": "along c", "isotope": "63Cu", "quadrupole_coupling_size_MHz": 35.8, "highest_NQR_line_MHz": 17.9}, "Si": {"Vzz_1e21_V_per_m2": -0.13, "asymmetry": 0.0}}}, "structure": {"cell": {"a": 4.092, "c": 7.911}, "sites": [["Gd", "2a", 0, 0, 0], ["Cu", "2c", "1/3", "2/3", 0.25], ["Si", "2d", "1/3", "2/3", 0.75]], "relaxed_in": "r²SCAN", "starting_structure": "a calculated one from the Materials Project"}, "ground_state": {"method": "r²SCAN", "program": "dft", "energy_above_hull_meV_per_atom": 0, "magnetic_order": "ferromagnetic", "kind_of_order_is_decided_in_this_method": false}, "notes_on_the_results": {"notes": ["By Löwdin's projections, Cu's d orbitals hold 9.67 electrons, and dxy + dx²−y² − (dxz + dyz)/2 − dz² is −0.06, with z along the axis of Vzz. These counts move charge from anions to cations, so they compare only between sites with like neighbours, and to about 0.03 electron. A positive imbalance makes Vzz more positive, but uneven p orbitals, which aren't counted, often outweigh it.", "At Gd and Si, a coarser mesh of k-points may change the gradient by up to a quarter, or by 0.04 × 10²¹ V/m² where it is small.", "The remaining notes are on the crystal's structure and ground state.", "Learned potentials relaxed some other structures of this formula and put them higher, and DFT didn't calculate them, so one may still be lower.", "The magnetic order is undecided, since the lowest states are too close to rank with confidence."]}, "run_times": {"this_property": ["r²SCAN single point with electric field gradients, 2 runs (6 atoms, spin-polarised): 26 s (2,048 k-points) and 54 s (4,400 k-points) on 16 vCPUs (AMD EPYC).", "r²SCAN single point (6 atoms, 1,152 k-points, spin-polarised): 73 s on 4 vCPUs (AMD EPYC).", "Together these used 26 vCPU-minutes."]}}